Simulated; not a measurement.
{"material": "amorphous SiO₂/largely crystalline HfO₂ with an oxide layer of 75% La and 25% Sm", "family": "dipole layers between amorphous silica and largely crystalline hafnia", "design": {"dopant": "La", "codopant": "Sm", "share": 25}, "added_cations_1e14_per_cm2": {"La": 5.44, "Sm": 1.81}, "method": "Learned potentials made this structure. NEP89 quenched the two films, and PET-MAD relaxed them, and then, with every mass set to 25 u, melted the middle of the stack at 5000 K, held it at 3200 K for 4.5 ps, cooled it to 1400 K in 9 ps and then to 100 K, and relaxed it. r²SCAN in our DFT code at 500 eV (PAW, Γ point, dipole correction) then relaxed it for up to 12 steps, towards 0.12 eV/Å. Atoms tagged 0 stayed where the potentials put them, and those tagged 2 moved as one body. The undoped stacks' and crystalline oxides' values were calculated beforehand in our DFT code, with the same PAW files. A threshold shift is the vacuum step of a blank, which is the same stack with a layer of HfO₂, less this stack's. The learned potential is poor for open 4f shells, so it melted Y in place of Sm, and only the DFT relaxation tells the two apart. There Sm is trivalent, with its 4f electrons held in the core, so their levels are left out of the gap.", "check_against_measurements": "This method missed its check: for six elements, differences between mean shifts were 0.32 V off, where 0.25 was allowed and predicting no change gives 0.44. That supports a large change's direction, and not its size. The other quantities are unchecked. No measured shift was compared for Sm.", "limits": "There is no silicon channel, gate metal or fixed charge, and the layer was put at the interface by hand. The potentials have no explicit long-range electrostatics. PET-MAD's energies favour large dipoles more than r²SCAN's do, so it probably exaggerates differences between layers. The slab's free faces can set its gap. The melt's height is fixed by an assumed volume for each oxide, which the added thickness mostly repeats.", "note": "This is one small glass. Its step scatters from glass to glass by 0.6 to 1.2 V, depending on the layer, so only the mean of many is a prediction. A state's shares are as our DFT code divides it among the atoms, and another division would give other shares.", "caution": "Some of these results are doubtful; see the notes after them.", "zero_of_the_shifts": "The blank only adds HfO₂ to HfO₂, which should shift nothing, yet its vacuum step lies 0.26 ± 0.05 V from that of the stack with no layer, for an unknown cause. So the zero of these shifts is unsure by about that much, and those from the blank were mostly more negative than the measured ones.", "threshold_shift_of_all_cells_V": {"mean": -0.629, "standard_error": 0.072, "cells": 127, "mean_from_the_stack_with_no_layer": -0.373}, "r2SCAN": {"vacuum_step_hafnia_less_silica_eV": -2.216, "slab_gap_eV": 3.85, "highest_filled_state_shares": {"Si": 0.03, "O": 0.94, "Hf": 0.0, "La": 0.01, "Sm": 0.02}, "lowest_empty_state_shares": {"Si": 0.0, "O": 0.43, "Hf": 0.56, "La": 0.01, "Sm": 0.0}, "threshold_shift_V": 0.69, "largest_force_left_eV_per_angstrom": 0.176, "dopants": {"La": {"effective_coordination_number": 5.77, "oxygen_bond_angstrom": 2.484, "share_of_its_oxygens_on_Si": 0.46, "share_of_its_oxygens_on_Hf": 0.57}, "Sm": {"effective_coordination_number": 4.55, "oxygen_bond_angstrom": 2.268, "share_of_its_oxygens_on_Si": 0.67, "share_of_its_oxygens_on_Hf": 0.22}}, "Si_O_Si_bridges": 39, "oxygens_on_one_Si": 18, "O_O_bonds": 0}, "structure_from_the_learned_potentials": {"cell_angstrom": [10.5, 10.5, 30.0], "elements": "Si Si O O Si O Si O Si Si O O O O O O Si O O Si O O Si O O O O O Si O O O O Si O O Si Si O O Si O Si Si O O Si Si O O O O O O Si O O O O O O O Si O O Si O Si Si O O Si O O O Hf Hf O Hf Hf O Hf Hf O O O O O O Hf O O O O O O O O O Hf Hf O O O Hf Hf O O O Hf O O O O Hf O Hf O O Hf Hf O Hf Hf Hf Hf O O O O O Hf O Hf O O O O O Hf O O O Hf O O La O O O O La O La O La Sm O Sm La O O O La", "tags": "10101111000111100010000110110000000110011110001110101001110001100001000111221222111212212211122122212112111212222121112212112121112222112121112211111111111111111111", "positions_angstrom": [[10.264, 5.997, 15.834], [3.743, 7.962, 6.412], [2.906, 4.174, 14.955], [6.683, 7.696, 8.307], [2.907, 5.833, 14.813], [1.255, 7.734, 9.784], [5.921, 10.113, 12.72], [2.715, 5.62, 9.466], [7.82, 4.75, 7.465], [2.595, 2.684, 7.741], [5.491, 1.182, 6.578], [5.148, 2.604, 15.131], [7.258, 0.272, 13.57], [4.708, 0.442, 13.338], [5.924, 10.165, 11.044], [7.615, 5.301, 8.983], [2.109, 6.927, 8.721], [10.08, 1.79, 8.578], [6.241, 6.711, 10.722], [6.416, 6.373, 9.191], [4.412, 10.348, 8.54], [3.906, 3.559, 8.061], [4.159, 0.345, 7.004], [9.885, 10.269, 13.17], [6.333, 5.844, 14.207], [9.396, 4.462, 7.302], [4.316, 1.612, 10.7], [3.748, 3.139, 12.819], [6.806, 7.455, 6.695], [1.114, 6.364, 7.589], [6.284, 1.548, 9.075], [2.072, 2.208, 9.178], [2.573, 7.153, 5.56], [4.028, 4.717, 9.182], [5.128, 5.672, 8.529], [0.529, 1.107, 11.09], [0.125, 8.837, 9.443], [6.64, 1.864, 7.509], [7.368, 5.939, 6.44], [6.262, 3.006, 12.142], [3.713, 2.8, 14.396], [10.371, 5.538, 17.411], [0.392, 10.164, 11.911], [9.496, 8.738, 6.767], [3.752, 9.564, 6.112], [1.523, 3.654, 7.068], [7.19, 2.175, 19.931], [0.812, 1.214, 9.493], [4.5, 4.23, 10.644], [0.493, 5.216, 5.372], [3.263, 6.552, 13.459], [6.892, 3.44, 7.232], [9.514, 7.382, 15.641], [9.544, 8.254, 8.328], [1.056, 6.641, 5.997], [1.336, 6.07, 15.342], [10.021, 9.205, 10.888], [1.785, 9.688, 12.511], [3.296, 7.754, 7.976], [2.926, 1.389, 6.851], [8.011, 1.134, 7.112], [9.496, 4.613, 15.337], [4.77, 2.908, 11.575], [10.473, 7.84, 5.815], [5.292, 7.533, 6.079], [9.605, 1.288, 7.084], [10.063, 10.273, 6.702], [5.225, 0.578, 9.838], [0.107, 3.94, 6.364], [7.954, 8.522, 6.225], [10.096, 2.412, 5.975], [8.814, 0.646, 13.954], [5.224, 0.145, 18.6], [5.823, 2.023, 20.814], [1.736, 4.063, 22.811], [8.455, 0.562, 24.193], [10.048, 4.049, 20.459], [4.454, 7.567, 22.618], [3.208, 0.564, 24.202], [5.869, 2.313, 23.092], [7.169, 5.621, 17.377], [3.355, 9.379, 17.618], [1.489, 2.043, 19.026], [9.706, 4.066, 22.607], [7.679, 0.8, 19.177], [9.705, 0.565, 22.611], [4.504, 2.317, 24.569], [5.606, 9.401, 20.946], [4.454, 0.568, 22.615], [0.622, 5.814, 23.093], [2.927, 6.368, 20.39], [7.393, 9.181, 17.225], [2.778, 0.5, 18.723], [9.703, 7.565, 22.608], [1.735, 7.566, 22.812], [1.643, 4.144, 19.744], [9.753, 2.316, 24.567], [7.313, 9.315, 24.616], [7.312, 5.81, 24.622], [6.782, 9.337, 19.102], [5.869, 9.314, 23.095], [8.49, 2.412, 20.862], [4.615, 9.51, 16.028], [2.062, 2.314, 24.628], [1.42, 7.832, 20.116], [9.527, 0.48, 20.472], [8.388, 5.278, 20.085], [2.063, 9.314, 24.627], [4.472, 4.608, 18.91], [3.207, 7.564, 24.204], [6.984, 0.564, 22.801], [4.454, 4.071, 22.617], [1.734, 0.564, 22.814], [10.06, 7.784, 19.129], [0.622, 2.314, 23.096], [7.03, 3.382, 18.845], [8.629, 4.158, 17.356], [6.946, 7.324, 19.752], [9.754, 9.31, 24.567], [8.458, 7.56, 24.194], [3.552, 4.316, 20.639], [7.311, 2.311, 24.616], [4.172, 0.502, 20.348], [8.896, 7.287, 20.593], [0.621, 9.313, 23.096], [4.604, 7.617, 20.462], [6.985, 4.064, 22.802], [5.403, 5.699, 21.008], [1.878, 9.741, 16.224], [4.888, 7.992, 18.475], [6.981, 7.562, 22.809], [3.207, 4.064, 24.203], [9.753, 5.811, 24.564], [8.457, 4.061, 24.192], [2.011, 7.888, 18.195], [3.139, 9.072, 20.416], [4.504, 5.815, 24.579], [0.054, 0.547, 18.768], [2.061, 5.814, 24.623], [6.443, 5.317, 19.218], [0.474, 9.391, 21.035], [8.345, 9.293, 20.522], [4.506, 9.316, 24.573], [5.867, 5.812, 23.1], [5.786, 8.583, 13.277], [2.577, 1.643, 14.662], [7.228, 3.7, 14.041], [9.167, 2.213, 13.75], [0.982, 10.163, 8.979], [0.46, 2.168, 20.945], [3.818, 6.364, 16.068], [6.414, 0.83, 16.313], [0.255, 6.044, 20.976], [0.503, 2.394, 15.365], [7.818, 2.752, 16.269], [6.085, 7.389, 15.905], [5.243, 6.622, 12.509], [9.102, 0.368, 15.55], [3.039, 9.958, 14.242], [2.328, 5.346, 17.727], [1.668, 2.937, 17.264], [9.835, 3.223, 18.647], [3.207, 2.299, 20.447], [10.166, 9.169, 16.989]]}, "structure_after_r2SCAN": {"cell_angstrom": [10.5, 10.5, 30.0], "elements": "Si Si O O Si O Si O Si Si O O O O O O Si O O Si O O Si O O O O O Si O O O O Si O O Si Si O O Si O Si Si O O Si Si O O O O O O Si O O O O O O O Si O O Si O Si Si O O Si O O O Hf Hf O Hf Hf O Hf Hf O O O O O O Hf O O O O O O O O O Hf Hf O O O Hf Hf O O O Hf O O O O Hf O Hf O O Hf Hf O Hf Hf Hf Hf O O O O O Hf O Hf O O O O O Hf O O O Hf O O La O O O O La O La O La Sm O Sm La O O O La", "tags": "10101111000111100010000110110000000110011110001110101001110001100001000111221222111212212211122122212112111212222121112212112121112222112121112211111111111111111111", "positions_angstrom": [[9.515, 6.0, 15.631], [3.743, 7.962, 6.412], [2.195, 4.188, 14.66], [6.683, 7.696, 8.307], [2.161, 5.858, 14.571], [1.24, 7.741, 9.78], [5.609, 10.026, 12.699], [2.743, 5.659, 9.518], [7.82, 4.75, 7.465], [2.595, 2.684, 7.741], [5.491, 1.182, 6.578], [4.506, 2.779, 15.136], [7.096, -0.21, 13.377], [4.652, 0.52, 13.554], [5.678, 10.152, 11.048], [7.615, 5.301, 8.983], [2.109, 6.927, 8.721], [10.08, 1.79, 8.578], [6.162, 6.72, 10.715], [6.416, 6.373, 9.191], [4.412, 10.348, 8.54], [3.906, 3.559, 8.061], [4.159, 0.345, 7.004], [9.819, 10.431, 13.143], [5.568, 5.828, 13.951], [9.396, 4.462, 7.302], [4.154, 1.612, 10.597], [3.496, 3.187, 12.686], [6.806, 7.455, 6.695], [1.114, 6.364, 7.589], [6.284, 1.548, 9.075], [2.072, 2.208, 9.178], [2.573, 7.153, 5.56], [4.028, 4.717, 9.182], [5.128, 5.672, 8.529], [0.41, 1.185, 11.056], [0.102, 8.844, 9.445], [6.64, 1.864, 7.509], [7.368, 5.939, 6.44], [6.055, 2.76, 12.097], [3.174, 2.898, 14.245], [9.615, 5.554, 17.213], [0.212, 10.222, 11.807], [9.496, 8.738, 6.767], [3.752, 9.564, 6.112], [1.523, 3.654, 7.068], [6.323, 2.204, 19.737], [0.802, 1.229, 9.486], [4.472, 4.245, 10.652], [0.493, 5.216, 5.372], [2.522, 6.568, 13.222], [6.892, 3.44, 7.232], [8.775, 7.386, 15.43], [9.544, 8.254, 8.328], [1.056, 6.641, 5.997], [0.585, 6.032, 15.121], [9.838, 9.262, 10.801], [1.614, 9.613, 12.202], [3.296, 7.754, 7.976], [2.926, 1.389, 6.851], [8.011, 1.134, 7.112], [8.752, 4.619, 15.147], [4.585, 2.856, 11.529], [10.473, 7.84, 5.815], [5.292, 7.533, 6.079], [9.605, 1.288, 7.084], [10.063, 10.273, 6.702], [5.161, 0.606, 9.81], [0.107, 3.94, 6.364], [7.954, 8.522, 6.225], [10.096, 2.412, 5.975], [8.463, 0.55, 13.802], [4.362, 0.114, 18.406], [4.947, 2.056, 20.61], [0.815, 4.083, 22.614], [7.535, 0.582, 23.996], [9.199, 4.077, 20.27], [3.533, 7.588, 22.42], [2.288, 0.584, 24.005], [4.949, 2.334, 22.895], [6.38, 5.604, 17.14], [2.619, 9.392, 17.458], [0.638, 2.075, 18.837], [8.786, 4.086, 22.409], [6.804, 0.82, 19.004], [8.784, 0.585, 22.413], [3.584, 2.338, 24.372], [4.746, 9.411, 20.755], [3.534, 0.588, 22.417], [-0.298, 5.834, 22.895], [2.071, 6.388, 20.185], [6.649, 9.207, 17.038], [1.929, 0.522, 18.536], [8.783, 7.586, 22.41], [0.814, 7.586, 22.615], [0.803, 4.174, 19.542], [8.832, 2.337, 24.369], [6.392, 9.335, 24.419], [6.392, 5.83, 24.424], [5.959, 9.341, 18.874], [4.949, 9.334, 22.897], [7.618, 2.443, 20.673], [3.997, 9.438, 15.938], [1.141, 2.335, 24.431], [0.586, 7.857, 19.918], [8.653, 0.511, 20.26], [7.567, 5.286, 19.824], [1.142, 9.335, 24.43], [3.631, 4.606, 18.705], [2.286, 7.585, 24.007], [6.064, 0.584, 22.604], [3.534, 4.092, 22.42], [0.814, 0.585, 22.617], [9.24, 7.795, 18.922], [-0.299, 2.334, 22.899], [6.198, 3.401, 18.642], [7.89, 4.15, 17.184], [6.128, 7.328, 19.539], [8.833, 9.331, 24.37], [7.538, 7.581, 23.996], [2.694, 4.331, 20.425], [6.391, 2.332, 24.418], [3.309, 0.522, 20.136], [8.058, 7.311, 20.366], [-0.3, 9.334, 22.898], [3.769, 7.623, 20.27], [6.064, 4.085, 22.605], [4.561, 5.71, 20.797], [1.284, 9.784, 15.992], [4.068, 7.934, 18.297], [6.061, 7.582, 22.612], [2.286, 4.084, 24.006], [8.833, 5.832, 24.366], [7.537, 4.082, 23.994], [1.181, 7.944, 17.989], [2.295, 9.084, 20.193], [3.584, 5.835, 24.381], [-0.776, 0.553, 18.6], [1.141, 5.835, 24.426], [5.609, 5.337, 18.962], [-0.406, 9.387, 20.847], [7.501, 9.306, 20.305], [3.586, 9.337, 24.376], [4.947, 5.832, 22.903], [5.032, 8.564, 13.155], [2.12, 1.656, 14.373], [6.7, 3.778, 13.954], [8.553, 2.144, 13.584], [0.987, 10.168, 9.015], [-0.407, 2.189, 20.764], [3.046, 6.382, 15.844], [5.685, 0.838, 16.021], [-0.612, 6.068, 20.794], [-0.012, 2.373, 15.056], [7.156, 2.712, 16.108], [5.37, 7.367, 15.667], [4.556, 6.569, 12.151], [8.732, 0.371, 15.403], [2.673, 9.918, 14.079], [1.562, 5.362, 17.498], [0.897, 2.955, 17.064], [9.058, 3.21, 18.481], [2.338, 2.318, 20.257], [9.535, 9.142, 16.8]]}, "notes_on_the_results": {"known_limit": "Where our DFT code holds a lanthanide's 4f shell in the core, it uses pslibrary's PAW files with an added f projector. That projector was set by agreement with VASP, so a repeat in VASP isn't wholly independent. "}, "run_times": ["melt and quench of 2 cells with the learned potential PET-MAD, 64 runs (164 atoms): 2,258 to 6,462 s each on 4 vCPUs (AMD EPYC, Intel Xeon).", "r²SCAN relaxation in our DFT code, 128 runs (164 atoms): 135 to 974 s each on 16 vCPUs (AMD EPYC, Intel Xeon).", "HSE06 single point in our DFT code, 4 runs (164 atoms): 419 to 680 s each on 16 vCPUs (AMD EPYC, Intel Xeon)."]}